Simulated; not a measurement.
{"property": "core-level binding energies and their shifts (XPS)", "surface": "bare AlN(10-10)", "species": "AlCl3 (aluminium trichloride), adsorbed whole. Its Al is bonded to 1 Al and 2 N of the surface; 2 of its Cl are each bonded to 1 Al of the surface.", "structure_from": "r²SCAN+rVV10 in our DFT code relaxed it, after a search with a learned potential. It's the lowest structure found in which the adsorbate stays whole, but the search also met a lower product of a reaction. In that functional it lies at -4.28 eV from the clean slab and the free adsorbate.", "series": ["Core levels after adsorption of the methylaluminium chlorides on bare AlN(10-10), changing the number of Cl", "Core levels after adsorption of compounds of Al on bare AlN(10-10), changing the ligands", "Core levels after adsorption of AlCl3 on the bare nonpolar faces of hexagonal semiconductors, changing the compound", "Core levels after adsorption of AlCl3 on AlN(10-10), changing how the surface is ended"], "slab": "The slab was cut from the bulk crystal, with 4 bilayers and a bare, relaxed back. The lowest 2 are held. Here its cell has 49 Al, 48 N and 3 Cl in all, on 0.93 nm², which makes 1.08 of the added species per nm².", "definition": "A binding energy is the energy that takes one electron out of that atom's core shell, with the other electrons relaxed and the nuclei held, as in the main line of an X-ray photoelectron spectrum (XPS). It counts from the clean face's vacuum level, with the substrate's own lines held where they are on the clean face, as spectra are aligned in practice. A measured spectrum counts from the sample's Fermi level, and so lies several eV lower, so it's the distances between the lines here, the substrate's included, that compare with one. A shift is this line less the other, so that a positive one is a higher binding energy. Its initial-state part is the change in the depth of the shell's Kohn–Sham level without a hole, and its final-state part is the rest, which is negative where the hole is better screened. Satellites, multiplets and vibrations are left out.", "method": "Plane-wave PAW DFT in VASP 6.6.1, in r²SCAN, HSE06 and PBEsol, all on that one structure, with a cutoff of 450 eV, real-space projectors, Gaussian smearing of 0.05 eV, the Γ point, and the Coulomb kernel cut off across the vacuum. The PAW files are Al_GW, N_GW and Cl_GW. Each energy is the difference of two self-consistent total energies, with and without the hole (ΔSCF). The hole is spherical and has no spin, and the rest of the core is frozen. The runs have no spin. The electron leaves the slab. Our own classical correction turns the thin slab, with a hole in every cell, into a thick solid with one hole. It treats the hole as a charge in a layered dielectric (after Komsa and Pasquarello, Phys. Rev. Lett. 110, 095505, 2013), whose permittivity is the slab's own answer to a field in r²SCAN. With a hole the bands' fillings are held, with few or no empty bands, so VASP's warnings of too few bands and of their order are expected. The energy is minimised until a step gains under 3 meV, or for at most 16 steps (twice, if those still gain over 30), in PBEsol from the ground state's orbitals, and then in each other functional from the last one's. That aims at the state which grows out of the ground state, though where the hole pulls an empty level down, electrons can drift into it. Charges are Bader's, from critic2, and count the hole's own. They're only a rough guide to a shift, since a hole makes its atom's basin swell, and the border between two atoms of one element moves easily. So a species' gain of Bader electrons overstates what the hole draws from the slab, most of all where its atom is bonded to the surface. A bond here is a distance within about 0.4 Å of the sum of two covalent radii.", "scale": "The calculation gives only differences, so each functional is made to match one measured line of each element, which no shift depends on: Al 2p3/2 at 72.7 eV from the Fermi level in aluminium (as given by Preobrajenski et al., 2021), with HSE06 made to match r²SCAN on AlCl3 gas instead; Cl 2p3/2 at 207.39 eV in HCl gas (as given by Beach, 1985); N 1s at 405.52 eV in NH3 gas (as given by Jana and Herbert, 2023). ", "known_errors": "Our lab check was on OH, water and small molecules on oxides, half of them on TiO₂. r²SCAN missed 14 measured shifts between two lines of one element in one sample by 0.30 eV on average, or 11% of their mean size (HSE06 by 0.31 eV and PBEsol by 0.29 eV), and by 1.1 at most, and had the right sign in 14 of the 14 of 0.2 eV or more. It missed 4 distances between lines of unlike elements by 0.34 eV on average, or 0.16% (HSE06 by 0.26 eV and PBEsol by 0.53 eV), and by 0.5 at most. That met our own marks. It had no case like this one, with such a species on this sort of substrate, so these values' errors may be larger. The scale of Al is set in a metallic crystal, and carries over to other materials less well. On such scales r²SCAN's binding energies of gases were off from measurements by -0.1 to +0.1 eV for Sn, -1.2 to -0.3 eV for Ti, -1.1 to -0.3 eV for Cr, +0.3 to +0.4 eV for Fe and +0.2 to +0.9 eV for Co (at most 0.3%), and no other element was tested. A distance between such a line and another element's has that error too, and shifts between like compounds should be surer. On the molecules by which we chose the PAW files, r²SCAN's shifts differed on average from those of all-electron PySCF, whose whole core relaxes, by 0.15 eV for Al (6%; 6 molecules; 0.09 eV in the final-state part alone), 0.09 eV for Cl (3%; 7 molecules; 0.03 eV in the final-state part alone) and 0.04 eV for N (1%; 8 molecules; 0.02 eV in the final-state part alone). In tests on a few insulators and semiconductors, a line moved by 0.03 eV on average and 0.16 at most with the holes twice as far apart, at the same coverage (21 holes, in PBEsol); by 0.03 eV on average and 0.10 at most with a thicker slab (9 holes, in PBEsol); by 0.01 eV on average and 0.08 at most with a finer k-mesh (15 holes, in PBEsol); by 0.03 eV on average and 0.13 at most with a cutoff of 600 eV and exact projectors (9 holes, in r²SCAN). Between our thin slabs of one compound, the distance of the substrate's own lines from each other varies by up to about 0.4 eV (0.7 in SrTiO₃). No shift of a surface species from a free molecule was checked against measurements, and such a one also has the error of the face's vacuum level. The lines are for this coverage, and include the field of the species in the other cells. In three PBEsol tests outside metals, a quarter of the coverage moved a line by 0.14 to 0.37 eV, or 14 to 27% of the species' change to the vacuum level. A line also depends on its structure: bonds 0.02 Å shorter moved one molecule's Hf 4f by 0.22 eV.", "substrate": {"about": "Its own lines are of a hole on one atom near the clean slab's middle, which is only 4 Å under its outermost atoms, moved by their initial-state shifts to the mean of that element's atoms there.", "binding_energy_eV": {"Al 2p3/2": {"r²SCAN": 77.53, "HSE06": 77.4, "PBEsol": 77.48}, "N 1s": {"r²SCAN": 401.11, "HSE06": 401.12, "PBEsol": 401.35}}, "electronic_permittivity_in_the_slab's_middle_in_r²SCAN": 4.3, "change_of_the_vacuum_level_from_the_clean_face's_in_r²SCAN_eV": 0.51}, "lines": [{"line": "Al 2p3/2", "atom": "Al1", "which_is": "Al in AlCl3, bonded to 3 Cl, and to 2 N and Al of the surface", "atoms_like_it_with_itself": 1, "bond_lengths_ang": {"Cl": [2.21, 2.41, 2.41], "surface N": [1.98, 1.99], "surface Al": [2.44]}, "height_over_the_clean_face's_outermost_heavy_atom_ang": 1.3, "binding_energy_eV": {"r²SCAN": 80.26, "HSE06": 80.2, "PBEsol": 80.0}, "shifts": [{"from": "the substrate's own line", "eV": {"r²SCAN": 2.73, "HSE06": 2.8, "PBEsol": 2.52}, "initial-state_part_in_r²SCAN_eV": 2.68, "final-state_part_in_r²SCAN_eV": 0.05}, {"from": "free AlCl3's Al bonded to 3 Cl", "eV": {"r²SCAN": -2.37, "HSE06": -2.44, "PBEsol": -2.41}, "initial-state_part_in_r²SCAN_eV": -0.66, "final-state_part_in_r²SCAN_eV": -1.71}], "in_r²SCAN": {"bader_charge_without_and_with_the_hole_e": [2.4, 2.44], "species'_gain_of_bader_electrons_with_the_hole": 0.47, "correction_for_the_hole's_images_already_included_eV": 3.5}}, {"line": "Cl 2p3/2", "atom": "Cl2", "which_is": "Cl in AlCl3, bonded to Al, and to Al of the surface", "atoms_like_it_with_itself": 2, "bond_lengths_ang": {"Al": [2.41], "surface Al": [2.34]}, "height_over_the_clean_face's_outermost_heavy_atom_ang": 2.1, "binding_energy_eV": {"r²SCAN": 204.31, "HSE06": 204.23, "PBEsol": 204.31}, "shifts": [{"from": "free AlCl3's Cl bonded to Al", "eV": {"r²SCAN": -2.12, "HSE06": -2.2, "PBEsol": -2.13}, "initial-state_part_in_r²SCAN_eV": -0.46, "final-state_part_in_r²SCAN_eV": -1.66}], "in_r²SCAN": {"bader_charge_without_and_with_the_hole_e": [-0.84, -0.06], "species'_gain_of_bader_electrons_with_the_hole": 0.18, "correction_for_the_hole's_images_already_included_eV": 3.61}}, {"line": "Cl 2p3/2", "atom": "Cl3", "which_is": "Cl in AlCl3, bonded to Al", "atoms_like_it_with_itself": 1, "bond_lengths_ang": {"Al": [2.21]}, "height_over_the_clean_face's_outermost_heavy_atom_ang": 2.4, "binding_energy_eV": {"r²SCAN": 204.66, "HSE06": 204.6, "PBEsol": 204.65}, "shifts": [{"from": "free AlCl3's Cl bonded to Al", "eV": {"r²SCAN": -1.77, "HSE06": -1.83, "PBEsol": -1.79}, "initial-state_part_in_r²SCAN_eV": -0.09, "final-state_part_in_r²SCAN_eV": -1.68}], "in_r²SCAN": {"bader_charge_without_and_with_the_hole_e": [-0.82, -0.03], "species'_gain_of_bader_electrons_with_the_hole": 0.18, "correction_for_the_hole's_images_already_included_eV": 3.67}}, {"line": "Al 2p3/2", "atom": "Al4", "which_is": "surface Al bonded to 4 N, and to Al of the species", "atoms_like_it_with_itself": 1, "bond_lengths_ang": {"N": [1.8, 1.88, 1.88, 1.88], "species Al": [2.44]}, "height_over_the_clean_face's_outermost_heavy_atom_ang": -1.1, "binding_energy_eV": {"r²SCAN": 77.61, "HSE06": 77.48, "PBEsol": 77.53}, "shifts": [{"from": "the substrate's own line", "eV": {"r²SCAN": 0.07, "HSE06": 0.08, "PBEsol": 0.05}, "initial-state_part_in_r²SCAN_eV": 0.04, "final-state_part_in_r²SCAN_eV": 0.03}], "in_r²SCAN": {"bader_charge_without_and_with_the_hole_e": [2.39, 2.67], "correction_for_the_hole's_images_already_included_eV": 3.28}}, {"line": "N 1s", "atom": "N5", "which_is": "surface N bonded to 3 Al, and to Al of the species", "atoms_like_it_with_itself": 2, "bond_lengths_ang": {"Al": [1.83, 1.88, 1.93], "species Al": [1.98]}, "height_over_the_clean_face's_outermost_heavy_atom_ang": 0.0, "binding_energy_eV": {"r²SCAN": 401.3, "HSE06": 401.34, "PBEsol": 401.54}, "shifts": [{"from": "the substrate's own line", "eV": {"r²SCAN": 0.2, "HSE06": 0.22, "PBEsol": 0.18}, "initial-state_part_in_r²SCAN_eV": 0.1, "final-state_part_in_r²SCAN_eV": 0.1}], "in_r²SCAN": {"bader_charge_without_and_with_the_hole_e": [-2.38, -1.76], "correction_for_the_hole's_images_already_included_eV": 3.36}}, {"line": "Al 2p3/2", "atom": "Al6", "which_is": "surface Al bonded to 3 N, and to Cl of the species", "atoms_like_it_with_itself": 2, "bond_lengths_ang": {"N": [1.79, 1.89, 1.9], "species Cl": [2.34]}, "height_over_the_clean_face's_outermost_heavy_atom_ang": 0.0, "binding_energy_eV": {"r²SCAN": 78.03, "HSE06": 77.92, "PBEsol": 77.95}, "shifts": [{"from": "the substrate's own line", "eV": {"r²SCAN": 0.5, "HSE06": 0.52, "PBEsol": 0.47}, "initial-state_part_in_r²SCAN_eV": 0.37, "final-state_part_in_r²SCAN_eV": 0.13}], "in_r²SCAN": {"bader_charge_without_and_with_the_hole_e": [2.39, 2.61], "correction_for_the_hole's_images_already_included_eV": 3.35}}], "agreement_of_the_functionals": {"shifts_whose_sign_they_agree_on": 6, "shifts_whose_sign_they_disagree_on": 0, "other_shifts_within_0.1_eV_of_zero_in_one_or_more": 1, "their_mean_span": "0.09 eV, or 6% of the shifts' mean size"}, "clean_face's_top_atoms'_binding_energies_in_r²SCAN_eV": ["N bonded to 3 Al, 0.0 Å deep: 400.17", "Al bonded to 3 N, 0.2 Å deep: 78.31", "Al bonded to 4 N, 0.8 Å deep: 77.14", "N bonded to 4 Al, 0.8 Å deep: 401.69"], "structure": {"about": "In Å, with z along the outward normal. The atoms with lines are numbered, and the rest of the species and the slab's nearest atoms follow.", "cell_ang": [[10.556, 0.0, 0.0], [-4.685, 8.773, 0.0], [0.0, 0.0, 22.0]], "atoms": ["Al1 0.00 0.00 0.00", "Cl2 0.59 2.21 0.77", "Cl3 0.90 -1.72 1.07", "Al4 -0.07 0.15 -2.43", "N5 -1.01 -1.06 -1.34", "Al6 -2.64 1.68 -1.32", "Cl -2.16 0.74 0.77", "N -3.49 3.25 -1.34", "N 0.23 -0.42 -4.12", "Al -0.24 -2.71 -1.48", "N -0.95 1.79 -2.18", "N 1.45 0.25 -1.34", "N -3.67 0.33 -2.15", "Al -2.77 -1.32 -2.07", "Al 0.08 3.13 -1.32", "Al -2.38 4.46 -2.11", "Al -1.46 -0.60 -4.89", "Al 1.32 0.88 -4.89", "Al -5.13 3.03 -2.08", "Al -1.26 2.36 -3.99", "Al 2.40 -1.30 -1.48", "N 1.40 -2.62 -2.23", "Al 1.13 -2.10 -4.05", "Al -3.97 0.89 -3.98", "Al 2.65 1.57 -2.07", "N -2.50 -1.84 -3.94", "N -1.33 -4.03 -2.14", "Al -5.39 0.24 -1.52", "N -3.86 -2.59 -1.33", "N 1.77 3.24 -2.15", "N -2.32 1.08 -4.87"]}, "run_times": ["the ground state of a slab in VASP, in PBEsol and then r²SCAN and then HSE06, with its answer to a field (100 atoms): 671 s on 16 vCPUs (AMD EPYC).", "a core hole of a slab in VASP, in PBEsol and then r²SCAN and then HSE06, 6 runs (100 atoms): 253 to 548 s each on 16 vCPUs (AMD EPYC, Intel Xeon)."]}